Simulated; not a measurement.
{"formula": "TiNb2P", "space_group": "Cmcm", "property": "orbital make-up of the electronic states", "method": {"name": "r²SCAN, with Löwdin's projections of the states", "program": "our DFT code", "known_error": "In our tests on 61 crystals, our DFT code and VASP agreed within 0.05 eV on a centre and 1 point on a share nine times in ten, but another choice of orbitals often changes a share by 10 to 60% of itself, and typically moves a centre by 0.1 eV, or by 0.3 for an early metal's d and 0.7 for a metal's p."}, "notes": ["Our DFT code projects the states on free atoms' orbitals, made orthogonal by Löwdin's method, and our own script averages over energy, so counts and shares are approximate.", "A shell's centre is the mean energy of the middle 80% of its filled states, over all its element's atoms, and its marks are the means around their 10% and 90% points. Its count includes its share of the bonds, so a formally empty shell has one too.", "Energies are from the Fermi level, and states are counted down to −17 eV. A shell may have gaps between its marks, so its centre is a mean and needn't be a level. Weight in a distant band can pull a mark far out, and the centre too.", "Densities of states are of both spins, and are converged to about 5%, except beside narrow peaks and in dips. Those at the Fermi level are averaged over about 0.1 eV, so beside a steep edge they take in its tail.", "The rest of the states lies in shells that aren't named, such as most elements' outer s, or in no orbital, as between the atoms. Most metals' empty p shells aren't projected on, so their neighbours' counts and shares take in part of that weight."], "structure": {"cell": {"a": 3.426, "b": 9.601, "c": 7.976}, "sites": [["Ti", "4c", 0, 0.0439, 0.25], ["Nb", "8f", 0, 0.3559, 0.0541], ["P", "4c", 0, 0.7513, 0.25]], "relaxed_in": "r²SCAN", "starting_structure": "a calculated one from the Alexandria database"}, "values": {"filled_shells": {"Ti 3d": {"electrons_per_atom": 2.8, "centre_eV": -1.42, "lower_mark_eV": -4.1, "upper_mark_eV": -0.3}, "Nb 4d": {"electrons_per_atom": 4.4, "centre_eV": -2.17, "lower_mark_eV": -5.7, "upper_mark_eV": -0.5}, "P 3p": {"electrons_per_atom": 3.6, "centre_eV": -4.64, "lower_mark_eV": -5.9, "upper_mark_eV": -2.1}}, "states_at_the_fermi_level_per_eV_per_atom": 0.52, "mean_states_per_eV_per_atom_in_ranges_from_the_fermi_level": {"−1.5 to 0 eV": 0.98, "−0.3 to 0 eV": 0.63, "0 to 0.3 eV": 0.44, "0 to 1.5 eV": 0.64}, "shares_at_the_fermi_level_percent": {"Nb 4d": 53, "Ti 3d": 37, "P 3p": 3, "the rest": 7}, "states_at_the_fermi_level_per_eV_per_atom_of_its_element": {"Ti 3d": 0.76, "Nb 4d": 0.55, "P 3p": 0.056}}, "ground_state": {"method": "r²SCAN", "program": "our DFT code", "energy_above_hull_meV_per_atom": 56, "magnetic_order": "none"}, "notes_on_the_results": {"notes": ["Within 1.5 eV of the Fermi level the density of states, per eV and atom and averaged over about 0.1 eV, is highest (1.46) at −1.15 eV. It stays above half of that from −2.63 to −0.28 eV, which reaches beyond those 1.5 eV. Within 1.5 eV of the Fermi level it is lowest (0.41) at +0.25 eV."]}, "run_times": {"this_property": ["Our DFT code, r²SCAN single point with density of states (8 atoms, 605 k-points, 3,600-point k-mesh for the density of states): 24 s on 16 vCPUs (AMD EPYC)."]}}